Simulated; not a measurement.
{"formula": "GeO2", "space_group": "Pbcn", "property": "point defect", "of": {"defect": "interstitial Li"}, "method": {"name": "r²SCAN supercell at one k-point, searched from several starting structures in PBEsol, corrected for its size, and set against HSE06's band edges", "program": "VASP 6.6.1, with our DFT code for the band edges and the permittivity, and pydefect 0.10.1 for the correction", "known_error": "This sort of defect wasn't checked systematically, but donors' levels deeper than 0.1 eV were 0.4 eV from measured ones on average, and anion vacancies' 0.6 eV; formation energies were 0.5 eV off for Schottky and Frenkel pairs, nearly all in halides, and a like calculation of neutral oxygen vacancies was 0.8 eV off."}, "notes": ["Charges from +1 to −1 were calculated, in a supercell of 96 atoms whose images lie 10.1 Å apart. There, at one mean-value k-point, away from Γ, VASP relaxed eight defect structures with PBEsol, and then, with r²SCAN, the best at each charge that the defect held. A relaxation stops, often at its first step in the second functional, once it is predicted to gain under 4 meV more in the first or 8 meV in the second, and that gain is counted. One that runs out of steps may have up to 50 meV left. The size correction (after Kumagai and Oba) uses a static permittivity of 12.0 to 13.7 by axis.", "The remaining notes are on the crystal's structure and ground state.", "The gap in r²SCAN is typically 20 to 30% too narrow, by our tests."], "caution": "Some of these results are doubtful; see the notes after them.", "structure": {"cell": {"a": 4.31, "b": 5.326, "c": 4.771}, "sites": [["Ge", "4c", 0, 0.1578, 0.25], ["O", "8d", 0.2319, 0.1133, 0.5794]], "relaxed_in": "r²SCAN", "starting_structure": "a calculated one from the Materials Project"}, "values": {"host_band_gap_eV": 3.98, "stable_charges": [1, 0], "transition_levels": [{"charges": "+1/0", "above_valence_band_eV": 3.96, "below_conduction_band_eV": 0.02, "kind": "shallow donor"}], "formation_energy_with_fermi_level_at_valence_band_top_eV": {"+1": -1.75, "0": 2.21}, "formation_energy_with_fermi_level_in_mid_gap_eV": 0.24, "growth_for_these_energies": {"favours_the_defect": "most", "chemical_potentials_from_elements_at_0_K_eV": {"Li": -2.47}, "in_equilibrium_with": ["elemental Ge", "solid Li₄Ge₅O₁₂ from the Materials Project"]}}, "ground_state": {"method": "r²SCAN", "program": "our DFT code", "energy_above_hull_meV_per_atom": 36, "magnetic_order": "none"}, "notes_on_the_results": {"notes": ["Aligned by the mean electrostatic potential, HSE06's valence-band top lies 0.88 eV below r²SCAN's, and its conduction-band bottom 0.31 eV above r²SCAN's, whose gap is 2.79 eV with the supercell's settings. Unless it is said below, a deep level stays put while those edges move, so its depth changes by that edge's shift.", "The level (+1/0) is shallow: no deeper state of its electron was found by a search that began in PBEsol, and a hydrogen-like model with a calculated band mass of 0.25 free-electron masses binds it by roughly 0.02 eV.", "At a charge of +1, it has 6 O at 1.86 to 1.94 Å.", "From its element at 0 K, whatever else that would form, it costs 2.47 eV less.", "O₂ is taken as no richer than at 1000 K and 1 bar, and all else is at 0 K. With the Fermi level less than 1.75 eV above the valence-band top its energy is below zero, so it would form until it had pushed the Fermi level back.", "Only the nearest neighbours are listed, so longer bonds may be left out. HSE06 often makes so wide a gap too narrow, by a few tenths of an eV or, in the widest, by over 2 eV, so levels may lie further from one edge or both than is given, and one just inside the true gap may be missed. The edges' error also passes into the formation energies of charged states, and of those with a shallow or localised carrier.", "The remaining notes are on the crystal's structure and ground state.", "The crystal lies 36 meV per atom above another structure of this formula, one from the Materials Project in space group P4_2/mnm."]}, "run_times": {"this_property": ["Our DFT code, r²SCAN single point (12 atoms, 96 k-points): 5 s on 4 vCPUs (AMD EPYC).", "Our DFT code, HSE06 single point (12 atoms, 108 k-points): 21 s on 16 vCPUs (AMD EPYC).", "Our DFT code, r²SCAN single point with band energies (12 atoms, 216 k-points, bands at 4 k-points): 8 s on 4 vCPUs (AMD EPYC).", "Our DFT code, r²SCAN DFPT Γ-point phonons, permittivity and Born charges with their ground state (12 atoms, 150 k-points, further k-points of its own for the field's response): 25 s on 16 vCPUs (AMD EPYC).", "pydefect, finite-size charge corrections, 11 runs: 2 to 3 s each on 4 vCPUs, summing to 26 s.", "Its runs, timed or not, include those on the perfect crystal, and any on an element, but not those behind its hull of competing phases."]}}